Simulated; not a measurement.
{"formula": "NaTlSO4", "space_group": "P31c", "property": "orbital make-up of the electronic states", "method": {"name": "r²SCAN, with Löwdin's projections of the states", "program": "our DFT code", "known_error": "In our tests on 61 crystals, our DFT code and VASP agreed within 0.05 eV on a centre and 1 point on a share nine times in ten, but another choice of orbitals often changes a share by 10 to 60% of itself, and typically moves a centre by 0.1 eV, or by 0.3 for an early metal's d and 0.7 for a metal's p."}, "notes": ["Our DFT code projects the states on free atoms' orbitals, made orthogonal by Löwdin's method, and our own script averages over energy, so counts and shares are approximate.", "A shell's centre is the mean energy of the middle 80% of its filled states, over all its element's atoms, and its marks are the means around their 10% and 90% points. Its count includes its share of the bonds, so a formally empty shell has one too.", "What a shell has below the lowest energy that is counted, as in the 2s bands of N, O and F, is left out, so its count can be short.", "Energies are from the valence-band top, and states are counted down to −12 eV, or −17 for Tl 6s. A shell may have gaps between its marks, so its centre is a mean and needn't be a level. Weight in a distant band can pull a mark far out, and the centre too.", "The shares of the highest filled and the lowest empty state are means over any states that are degenerate with them. Those within 0.3 eV can differ, since a flatter band nearby can outweigh that state.", "The rest of the states lies in shells that aren't named, such as most elements' outer s, or in no orbital, as between the atoms. Most metals' empty p shells aren't projected on, so their neighbours' counts and shares take in part of that weight.", "These states are calculated without spin–orbit coupling, which would split Tl 6p.", "The remaining notes are on the crystal's structure and ground state.", "The gap in r²SCAN is typically 20 to 30% too narrow, by our tests.", "With spin–orbit coupling a gap in r²SCAN is usually too narrow, so it needn't be nearer the real one than the gap without."], "values": {"filled_shells": {"Tl 6s": {"electrons_per_atom": 1.9, "centre_eV": -2.36, "lower_mark_eV": -4.2, "upper_mark_eV": -0.5}, "Tl 6p": {"electrons_per_atom": 0.5, "centre_eV": -2.93, "lower_mark_eV": -7.2, "upper_mark_eV": -0.6}, "S 3p": {"electrons_per_atom": 1.2, "centre_eV": -5.87, "lower_mark_eV": -6.0, "upper_mark_eV": -4.6}, "O 2p": {"electrons_per_atom": 4.9, "centre_eV": -2.57, "lower_mark_eV": -6.3, "upper_mark_eV": -0.3}}, "shares_within_0.3_eV_of_the_valence_band_top_percent": {"O 2p": 90, "Tl 6s": 7, "Tl 6p": 1, "the rest": 1}, "shares_within_0.3_eV_of_the_conduction_band_bottom_percent": {"Tl 6p": 79, "O 2p": 4, "the rest": 16}, "shares_of_the_highest_filled_state_percent": {"O 2p": 82, "Tl 6s": 16, "Tl 6p": 1, "the rest": 1}, "shares_of_the_lowest_empty_state_percent": {"Tl 6p": 79, "O 2p": 4, "the rest": 17}}, "structure": {"cell": {"a": 5.42, "c": 9.541}, "sites": [["Na", "2b", "1/3", "2/3", 0], ["Tl", "2a", 0, 0, 0.2212], ["S", "2b", "1/3", "2/3", 0.3866], ["O", "2b", "1/3", "2/3", 0.2309], ["O", "6c", 0.0979, 0.3895, 0.4373]], "relaxed_in": "r²SCAN", "starting_structure": "a calculated one, made by putting other elements into a structure from the Materials Project or the Crystallography Open Database and relaxing it with the learned potential PET-OMat"}, "ground_state": {"method": "r²SCAN", "program": "our DFT code", "energy_above_hull_meV_per_atom": 27, "magnetic_order": "none"}, "run_times": {"this_property": ["Our DFT code, r²SCAN single point with density of states (14 atoms, 108 k-points, 864-point k-mesh for the density of states): 30 s on 16 vCPUs (Intel Xeon)."]}}